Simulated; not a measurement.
{"formula": "TiPt3Al2", "space_group": "P-3m1", "property": "electric field gradients and quadrupole couplings", "method": {"name": "r²SCAN", "program": "dft", "known_error": "These runs use's own PAW data, which differ from the ground state's."}, "notes": ["The gradients are for atoms at rest. Vzz is the tensor's principal value of largest size. A coupling is the size of eQVzz/h, for the isotope's tabulated quadrupole moment Q (Stone, IAEA, INDC(NDS)-0833, 2021). A site's number counts its element's sites in the structure's order.", "Spin–orbit coupling is left out, which can move the gradients at and beside Pt. In our tests it moved some heavy elements' by next to nothing, and Bi's in Bi₂Se₃ by over half."], "caution": "Some of these results are doubtful; see the notes after them.", "values": {"sites": {"Ti": {"Vzz_1e21_V_per_m2": -2.27, "asymmetry": 0.0, "isotope": "49Ti", "quadrupole_coupling_size_MHz": 13.6, "highest_NQR_line_MHz": 2.91}, "Pt1": {"Vzz_1e21_V_per_m2": 9.1, "asymmetry": 0.0, "Vzz_axis": "along c (towards a neighbouring Al)"}, "Pt2": {"Vzz_1e21_V_per_m2": -0.68, "asymmetry": 0.0, "Vzz_axis": "along c (along its bonds to Al and Ti)"}, "Pt3": {"Vzz_1e21_V_per_m2": 11.8, "asymmetry": 0.0, "Vzz_axis": "along c (along its bonds to Al and Ti)"}, "Al1": {"Vzz_1e21_V_per_m2": 3.23, "asymmetry": 0.0, "isotope": "27Al", "quadrupole_coupling_size_MHz": 11.4, "highest_NQR_line_MHz": 3.43}, "Al2": {"Vzz_1e21_V_per_m2": -1.39, "asymmetry": 0.0, "isotope": "27Al", "quadrupole_coupling_size_MHz": 4.93, "highest_NQR_line_MHz": 1.48}, "Al3": {"Vzz_1e21_V_per_m2": 1.8, "asymmetry": 0.0, "isotope": "27Al", "quadrupole_coupling_size_MHz": 6.37, "highest_NQR_line_MHz": 1.91}}}, "structure": {"cell": {"a": 4.326, "c": 11.119}, "sites": [["Ti", "2d", "1/3", "2/3", 0.169], ["Pt", "2c", 0, 0, 0.2764], ["Pt", "2d", "1/3", "2/3", 0.423], ["Pt", "2d", "1/3", "2/3", 0.9316], ["Al", "1a", 0, 0, 0], ["Al", "1b", 0, 0, 0.5], ["Al", "2d", "1/3", "2/3", 0.672]], "relaxed_in": "r²SCAN", "starting_structure": "a calculated one from the Alexandria database"}, "ground_state": {"method": "r²SCAN", "program": "dft", "energy_above_hull_meV_per_atom": 80, "magnetic_order": "none"}, "notes_on_the_results": {"notes": ["At Pt2, a coarser mesh of k-points changes the gradient by 6%.", "By Löwdin's projections in the DFT code, Pt1's d orbitals hold 9.04 electrons, and dxy + dx²−y² − (dxz + dyz)/2 − dz² is −0.02, with z along the axis of Vzz; Pt2's d orbitals hold 9.07 electrons, and dxy + dx²−y² − (dxz + dyz)/2 − dz² is +0.03, with z along the axis of Vzz; Pt3's d orbitals hold 9.01 electrons, and dxy + dx²−y² − (dxz + dyz)/2 − dz² is +0.02, with z along the axis of Vzz. These counts move charge from anions to cations, so they compare only between sites with like neighbours, and to about 0.03 electron. A positive imbalance makes Vzz more positive, but uneven p orbitals, which aren't counted, often outweigh it.", "The gradient at Pt1, Pt2 and Pt3 is what is left of large parts that cancel.", "At Ti, Al1, Al2 and Al3, a coarser mesh of k-points may change the gradient by up to a quarter, or by 0.04 × 10²¹ V/m² where it is small.", "We haven't compared a gradient at Pt1, Pt2 and Pt3 with measurement, so the known error doesn't cover it."]}, "run_times": {"this_property": ["r²SCAN single point with electric field gradients (12 atoms, 1,125 k-points): 83 s on 4 vCPUs (Intel Xeon).", "r²SCAN single point with electric field gradients on a coarser k-mesh as a check (12 atoms, 576 k-points): 48 s on 4 vCPUs (Intel Xeon).", "r²SCAN single point (12 atoms, 576 k-points): 39 s on 4 vCPUs (Intel Xeon).", "Together these used 11 vCPU-minutes."]}}